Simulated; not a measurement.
{"formula": "Hf2TiZnN", "space_group": "P4/mmm", "property": "Bader charges", "method": {"name": "r²SCAN, with Bader's analysis of the density", "program": "our DFT code", "known_error": "In our tests on over 100 crystals, our DFT code's and VASP's mean charges of an element differed by 0.01 e in the median, and by about 0.3 e at most, in perchlorates, where our DFT code's match a calculation with all the electrons."}, "notes": ["A Bader charge is not an oxidation state: in a salt it's usually smaller, and in an alloy it also counts how the atoms share the space.", "Our own script averages the atoms' charges, and gives any maximum of the density on a bond between two like atoms of a non-metal or metalloid to those atoms.", "Electrons between the atoms, as in an electride, count as an atom's unless the density has a maximum there.", "The values leave out spin–orbit coupling.", "The remaining notes are on the crystal's structure and ground state.", "r²SCAN can give a metal moments that are too large, or that the real one lacks, and can choose the wrong order."], "values": {"mean_charges_e": {"Hf": 1.23, "Ti": 1.06, "Zn": -1.38, "N": -2.15}, "mean_basin_volumes_Å3": {"Hf": 16.1, "Ti": 12.4, "Zn": 22.2, "N": 11.7}}, "structure": {"cell": {"a": 4.408, "c": 4.037}, "sites": [["Hf", "2e", 0, 0.5, 0.5], ["Ti", "1a", 0, 0, 0], ["Zn", "1c", 0.5, 0.5, 0], ["N", "1b", 0, 0, 0.5]], "relaxed_in": "r²SCAN", "starting_structure": "a calculated one from the Alexandria database"}, "ground_state": {"method": "r²SCAN", "program": "our DFT code", "energy_above_hull_meV_per_atom": 102, "magnetic_order": "antiferromagnetic"}, "run_times": {"this_property": ["Our DFT code, r²SCAN single point with Bader charges (10 atoms, 576 k-points, spin-polarised): 18 s on 16 vCPUs (AMD EPYC)."]}}